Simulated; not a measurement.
{"formula": "NiBi", "space_group": "P6_3/mmc", "property": "electron–phonon coupling and superconductivity", "method": {"name": "Harmonic phonons and their coupling to the electrons by linear response in PBEsol, with spin–orbit coupling, and then the isotropic Eliashberg equations, with an assumed μ* of 0.13, the conventional value (arXiv:cond-mat/9604124), which we take at the phonons' root mean square energy", "program": "dft", "known_error": "In our tests on 11 heavy superconductors it gave 0.4 to 3.4 times the measured transition temperatures, and typically 0.8 times."}, "notes": ["The mesh of phonons stands for a supercell 12 Å wide. The electrons' smearing of 0.4 eV, with which the phonons were calculated, can hide a weak charge-density wave. For the sums over the Fermi surface, the phonons and their coupling were interpolated onto a much denser mesh.", "The anisotropic transition temperature is from equations that let the gap vary over the Fermi surface, and follow the density of states away from the Fermi level.", "A transition temperature of zero means that none was found down to 0.1 K.", "It's in PBEsol since we don't run r²SCAN's linear response with spin–orbit coupling."], "caution": "Some of these results are doubtful; see the notes after them.", "structure": {"cell": {"a": 4.116, "c": 5.242}, "sites": [["Ni", "2a", 0, 0, 0], ["Bi", "2c", "1/3", "2/3", 0.25]], "relaxed_in": "r²SCAN", "starting_structure": "a calculated one from the Materials Project"}, "values": {"electron_phonon_coupling_lambda": 0.36, "lambda_by_the_element_that_moves": {"Ni": 0.15, "Bi": 0.21}, "three_lowest_branches_share_of_lambda_percent": 35, "most_strongly_coupled_share_of_the_zone_that_gives_half_of_lambda_percent": 44, "superconducting_temperature_K": 0.0, "superconducting_temperature_at_other_mu_star_K": {"0.10": 0.27, "0.16": 0}, "superconducting_temperature_anisotropic_K": 0.14, "sommerfeld_coefficient_with_phonon_enhancement_mJ_per_K2_per_mol_of_formula_units": 4.6, "states_of_both_spins_at_fermi_level_per_eV_per_atom": 0.71, "plasma_energy_eV": 5.7, "root_mean_square_fermi_speed_1e6_m_per_s": 0.57, "coupling_weighted_logarithmic_mean_phonon_energy_meV": 12, "coupling_weighted_root_mean_square_phonon_energy_meV": 14, "lambda_times_mean_square_phonon_energy_meV2": 73, "phonon_energy_below_which_half_of_lambda_lies_meV": 12, "highest_phonon_energy_meV": 28}, "measured": ["Measured: superconducting temperature 4.25 K (B8_1)."], "ground_state": {"method": "r²SCAN", "program": "dft", "energy_above_hull_meV_per_atom": 24, "magnetic_order": "none"}, "notes_on_the_results": {"notes": ["The values aren't for the structure given, but for the one to which it relaxes again in PBEsol without spin–orbit coupling, where its volume is 1.9% smaller.", "The density of states is averaged over much less than 0.1 eV, and a mean over that range differs from it.", "With an eighth of the points on the mesh for the Fermi surface, λ comes out 3% lower. The full mesh's density of states is within 3% of the converged one. The phonons' own mesh wasn't refined. The phonons were calculated directly at none of the wavevectors that would double the primitive cell, so an instability there could be missed."]}, "run_times": {"this_property": ["PBEsol single point (4 atoms, 180 k-points): 5 s on 4 vCPUs (AMD EPYC).", "PBEsol relaxation, 2 runs (4 atoms, 5 steps): 9 s (567 k-points) and 18 s (3,328 k-points) on 4 vCPUs (AMD EPYC).", "PBEsol+SOC DFPT electron–phonon coupling with its ground state, Boltzmann resistivity and Eliashberg equations (4 atoms, 9×9×9 k-mesh, 3×3×3 q-mesh, 20×20×20 fine k- and q-mesh): 19 min on 60 vCPUs (Intel Xeon).", "Together these used 19 vCPU-hours."]}}